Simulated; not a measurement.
{"formula": "Cs4Pa3US12", "space_group": "Im-3m", "property": "refractive index and optical absorption", "method": {"name": "r²SCAN+rVV10 by independent particles, moved to HSE06's gap, without excitons, local fields, phonons or spin–orbit coupling", "program": "dft", "known_error": "We have no test on magnets, and in our tests on 54 other crystals with direct gaps over 1.2 eV, it missed the refractive index measured below the gap by 3% on average."}, "notes": ["Spin–orbit coupling, which is left out, splits a partly filled f shell, and may change the gap and this spectrum markedly.", "The onsets share the error of HSE06's gap. We have no test on such magnets, and in our tests on four magnetic dioxides of actinides HSE06 missed the measured gap by 0.3 eV on average.", "The remaining notes are on the crystal's structure and ground state.", "Few compounds of Pa have been made, so a missing competing phase is likelier than usual.", "A partly filled 5f shell has several states in r²SCAN, and a calculation can end in one that is up to 0.1 eV per atom above the lowest, with another gap and another ranking of the magnetic orders.", "The ground state's moments on uranium are the spins alone, without the orbital moments that spin–orbit coupling brings. The real moments on uranium, and their order, may be quite different, or they may vanish.", "r²SCAN puts the filled 5f levels of uranium too high and the empty ones too low, so the real gap may be much wider than r²SCAN's.", "With spin–orbit coupling a gap in r²SCAN+rVV10 is usually too narrow, so it needn't be nearer the real one than the gap without.", "r²SCAN+rVV10 can choose the wrong magnetic order, or give one to a crystal that really has none."], "caution": "Some of these results are doubtful; see the notes after them.", "structure": {"cell": {"a": 10.511}, "sites": [["Cs", "8c", 0.25, 0.25, 0.25], ["Pa", "6b", 0, 0.5, 0.5], ["U", "2a", 0, 0, 0], ["S", "12d", 0.25, 0, 0.5], ["S", "12e", 0.2491, 0, 0]], "relaxed_in": "r²SCAN+rVV10", "starting_structure": "a calculated one from the Alexandria database"}, "values": {"refractive_index_at_long_wavelengths": 2.68, "electronic_permittivity": 7.17, "refractive_index_at_589_nm": 3.4, "abbe_number": null, "onset_of_direct_absorption_at_1_per_μm_eV": 1.76, "onset_above_band_gap_eV": 0.01, "onset_of_direct_absorption_at_10_per_μm_eV": 1.86, "direct_absorption_at_589_nm_per_μm": 10, "efficiency_of_an_ideal_solar_cell_0.5_μm_thick_by_direct_absorption_percent": 27.6}, "ground_state": {"method": "r²SCAN+rVV10", "program": "dft", "energy_above_hull_meV_per_atom": 0, "magnetic_order": "antiferromagnetic"}, "notes_on_the_results": {"notes": ["Every transition is moved up by 0.64 eV, which makes the least direct gap 1.75 eV, as in HSE06. That is also its band gap. The calculated cell, of 40 atoms, is nearly 8 copies of a smaller one, whose bands it folds together, so the least direct gap here may be an indirect gap of that smaller cell.", "The transition across r²SCAN+rVV10's least direct gap is weak: its Kane energy 2|p|²/m is 0.49 eV, as a mean over polarisations. Several states lie at each end, and the Kane energy is summed over those at one end. The first transition at that point whose mean Kane energy is 1 eV or more lies 0.36 eV higher.", "The polarisations' onsets lie close together: their spread, from where one reaches 1 per μm to where all do, is 0.03 eV.", "Up to 9 eV, the mean ε₂, smoothed by 0.1 eV, has peaks of 7.0 at 2.4 eV, 7.7 at 4.5 eV and 5.5 at 8.1 eV.", "Light of 589 nm lies above the direct gap, so the index there is the real part of a complex one, which we haven't tested and which can change fast with the wavelength. The mean index doesn't rise from 656 nm to 486, where it is 3.45 and 2.70, so it has no Abbe number.", "Sunlight (AM1.5G) offers 21.1 mA/cm² above the band gap of 1.75 eV, of which a film 500 nm thick on a mirror, with no reflection at its front, absorbs 20.7. With only the radiative loss of a perfect absorber with that gap, a film's efficiency would be 27.6%.", "In a magnet one shift for all transitions is crude, and those within an ion's own shell, which colour many such crystals, are missing. Its magnetic order, with its orbitals, has less symmetry than the given structure, and so adds to any difference between polarisations. Domains, or warmth, would average that part out. With Pa and uranium, spin–orbit coupling could lower the edge by anything from almost nothing to about 1.2 eV, and no value from this spectrum is corrected for that. If p, d or f levels of Pa and uranium form a band edge, spin–orbit coupling mixes them, which can brighten a weak or forbidden transition, though not one that parity forbids. r²SCAN+rVV10 misplaces the f levels of Pa and uranium, so the transitions from or to them are unreliable.", "The order of its spins splits polarisations that the given structure makes alike, so the spread of the onsets is unsure, and the birefringence may owe something to that order.", "The remaining notes are on the crystal's structure and ground state.", "The ground state's band edges weren't searched for again with spin–orbit coupling, so its gap with that may be too wide."]}, "run_times": {"this_property": ["HSE06 single point with band energies, 2 runs (40 atoms, 4 k-points, bands at 5 k-points, spin-polarised): 15 to 17 min each on 32 vCPUs (Intel Xeon).", "PBEsol+U single point, 2 runs (40 atoms, 3 k-points, spin-polarised): 97 s to 12 min each on 4 vCPUs (Intel Xeon).", "PBEsol+U search for the lowest filling of the orbitals (40 atoms, 3 k-points, spin-polarised, light settings): 19 min on 4 vCPUs (Intel Xeon).", "r²SCAN+rVV10 single point with independent-particle optics, 2 runs (40 atoms, 32 k-points, spin-polarised): 5.2 min (1 k-point for the optics, 158 empty bands) and 72 min (300 empty bands, k·p interpolation between the k-points) on 16 vCPUs (Intel Xeon).", "Together these used 40 vCPU-hours."]}}